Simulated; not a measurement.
{"formula": "Fe3Cm(BO3)4", "space_group": "R32", "property": "effective masses", "method": {"name": "r²SCAN+U without spin–orbit coupling or phonons, as the bare bands' conductivity masses, averaged over each edge's carriers at 300 K", "program": "The DFT code and BoltzTraP2 26.3.1"}, "notes": ["A carrier's mass is the harmonic mean over directions.", "The distance to the next band is the least at one k-point, among the states within 0.1 eV of the edge.", "The moments are held in their order, which a real crystal may have lost at 300 K. Another order, even of nearly the same energy, can halve or double a heavy mass.", "These masses can depend strongly on the U, and with the same U two codes differed by a quarter in one of our tests. Real carriers in such a crystal may hop as small polarons, which are left out.", "In reality an actinide's 5f bands are much changed by spin–orbit coupling and by correlation, which are left out, so the figures for any edge that is made of them are only a rough guide.", "The remaining notes are on the crystal's structure and ground state.", "Nearly all the compounds of Cm from which the hull is built are copies of like elements' compounds, so a missing competing phase is likelier than usual.", "In our tests on oxides, the gap in r²SCAN with a U missed measured ones by 0.5 eV on average, and was about as often too wide as too narrow.", "With spin–orbit coupling a gap in r²SCAN+U is usually too narrow, so it needn't be nearer the real one than the gap without.", "r²SCAN+U can choose the wrong magnetic order, or give one to a crystal that really has none."], "caution": "Some of these results are doubtful; see the notes after them.", "structure": {"cell": {"a": 9.607, "c": 7.625}, "sites": [["Fe", "9d", 0.5493, 0, 0], ["Cm", "3a", 0, 0, 0], ["B", "3b", 0, 0, 0.5], ["B", "9e", 0.448, 0, 0.5], ["O", "9e", 0.5913, 0, 0.5], ["O", "9e", 0.8564, 0, 0.5], ["O", "18f", 0.0244, 0.2131, 0.1844]], "relaxed_in": "r²SCAN+U (U = 2.5 eV on Fe)", "starting_structure": "a guess, made by putting other elements into another crystal's structure, with its cell estimated from like compounds, by learned potentials and a fit to DFT's volumes"}, "values": {"electron_mass_mₑ": 40, "electron_masses_by_direction_mₑ": {"in the ab plane": 39, "along c": 42}, "electron_density_of_states_mass_mₑ": 22, "effective_density_of_conduction_states_at_300_K_per_cm3": 2.6e+21, "distance_to_the_next_conduction_band_of_its_spin_eV": 0.0, "hole_mass_mₑ": 4.4, "hole_masses_by_direction_mₑ": {"in the ab plane": 4.2, "along c": 4.8}, "hole_density_of_states_mass_mₑ": 4.9, "effective_density_of_valence_states_at_300_K_per_cm3": 2.7e+20, "distance_to_the_next_valence_band_of_its_spin_eV": 0.15}, "ground_state": {"method": "r²SCAN+U", "program": "dft", "energy_above_hull_meV_per_atom": 12, "magnetic_order": "antiferromagnetic"}, "notes_on_the_results": {"notes": ["The magnetic cell is twice as large as the crystal's primitive cell. That folds the bands, so the next band can be the same one, brought from another wavevector.", "The remaining notes are on the crystal's structure and ground state.", "The ground state's band edges weren't searched for again with spin–orbit coupling, so its gap with that may be too wide."], "on_the_method": {"known_error": "We have no test on magnets or on bands as narrow as its electrons' and holes', whose masses depend strongly on the functional and the U, and whose real carriers often hop as small polarons."}}, "run_times": {"this_property": ["r²SCAN+U single point with band energies, 5 runs (40 atoms, 108 k-points, spin-polarised): from 95 s (bands at 26 k-points) to 13 min (bands at 320 k-points) on 16 vCPUs, summing to 34 min.", "BoltzTraP2, band interpolation and Boltzmann transport (40 atoms, 32 bands, 215 irreducible k-points): 9 s on 4 vCPUs (AMD EPYC).", "Together these used 9.0 vCPU-hours."]}}